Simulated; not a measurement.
{"formula": "Pt3Sn", "space_group": "Pm-3m", "property": "optical response and colour of a metal", "method": {"name": "r²SCAN", "program": "dft", "known_error": "In our tests on 21 metals, its reflectance near 633 nm missed the measured one by 4 percentage points in the median, but by 19 to 28 in copper, TiN and AuAl₂, and in an earlier test by 38 in VN."}, "notes": ["The spectrum is that of independent particles, without local fields or spin–orbit coupling. The free electrons' damping isn't calculated, but taken as 0.1 eV. The transitions between bands are smeared by 0.1 eV, and their lifetimes, which would smooth peaks and dips, are left out.", "A reflectance is a flat surface's at normal incidence, and the colour is that of its mirror reflection in daylight. They and ε are means over polarisations. The film is free-standing and has that mean ε, and the sunlight is AM1.5G. The sphere is far smaller than the wavelength, and a value for a range is a mean over photon energy.", "The lowest plasmon is taken as the first energy at which ε₁ rises through zero with an ε₂ under 2, or under 5 if that zero is sharp. The strongest peak of energy loss can lie far higher. Over 8 eV ε₁ often grazes zero, so the plasmon can be many eV wide, and another zero could have counted. Its energy hasn't been tested against measurement."], "values": {"unscreened_plasma_energy_of_free_electrons_eV": 2.35, "lowest_plasmon_eV": 19.74, "interband_onset_eV": null, "reflectance_percent": {"450 nm": 59, "550 nm": 62, "633 nm": 63, "650 nm": 63}, "permittivity_at_633_nm": {"ε1": 15, "ε2": 48}, "interband_ε2": {"0.5 eV": 10, "0.75 eV": 13, "1 eV": 15, "1.25 eV": 26, "1.5 eV": 28, "2 eV": 46, "3 eV": 18, "5 eV": 9.1}, "colour_CIELAB": {"L*": 83, "a*": -1, "b*": 3, "C*": 3}, "sunlight_absorbed_by_an_opaque_piece_percent": 43, "daylight_through_a_10_nm_film_percent": 10, "absorption_of_a_small_sphere_in_water_um2_per_um3": {"400 to 700 nm": 9.5, "700 to 1350 nm": 1.9}, "mean_interband_ε2_from_800_to_2500_nm": 19}, "structure": {"cell": {"a": 4.025}, "sites": [["Pt", "3c", 0, 0.5, 0.5], ["Sn", "1a", 0, 0, 0]], "relaxed_in": "r²SCAN", "starting_structure": "a measured one from the Crystallography Open Database"}, "ground_state": {"method": "r²SCAN", "program": "dft", "energy_above_hull_meV_per_atom": 0, "magnetic_order": "none"}, "notes_on_the_results": {"notes": ["The DFT code found the electrons' ground state again for the spectrum, with its own PAW datasets, at the structure that an earlier build had relaxed. The spectrum's ε₁ includes, at each photon energy, the part from the empty bands above those that are summed, and from the atoms' cores where their datasets allow that.", "The mean ε₁ first rises through zero at 0.35 eV, but with an ε₂ of 18 that is too damped to count as a plasmon. The lowest zero that is sharp, or has little loss, is the plasmon at 19.74 eV.", "Up to 8 eV, the mean ε₂ of the transitions between bands has local peaks of 47 at 2.0 eV and 8.7 at 6.3 eV. It is already over 1 at 0.3 eV, the lowest energy that is looked at, so no onset is given. A clear window, in which it stays under 1 just above the plasmon, is looked for only where the plasmon lies under 5 eV.", "Between 0.5 and 5 eV, a small sphere of it in water absorbs with its most prominent peak at 4.30 eV, where its cross-section for each volume is 53 μm² per μm³ and ε is −1.3 + 8.1i. The sphere's plasmon needs ε₁ near −3.5 and a small ε₂.", "ε₁ only grazes zero at the plasmon of 19.74 eV, so a small change in ε₁ would remove that crossing. At energies just above the plasmon it stays under 0.03, and it turns negative again at 19.84 eV. Its widest positive stretch after that is from 22.35 eV to the spectrum's end, at 24.00 eV."]}, "run_times": {"this_property": ["r²SCAN single point with independent-particle optics (4 atoms, 11×11×11 k-mesh, 38 empty bands, k·p interpolation between the k-points): 12 s on 16 vCPUs (Intel Xeon)."]}}